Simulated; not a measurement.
{"formula": "Hf2MnGa3", "space_group": "P6_3/mmc", "property": "magnetocrystalline anisotropy and orbital moments", "method": {"name": "r²SCAN with spin–orbit coupling, in the projected form, by second variation, summed by tetrahedra, without the spins' canting", "program": "dft", "known_error": "On 20 ferromagnetic metals in our tests, given their measured structures and orders, it had the measured easy direction for 16 and the anisotropy constant within a factor of two for 10, but another order can reverse its sign. r²SCAN has no unique form for spins that can tilt. On 60 random magnets with small cells, in the DFT code but with smearing, older PAW data and coarser k-meshes, the spin–orbit part in its multicollinear form, which we trust less, differed from the projected form's by a median of 21%, and had the other sign for 6."}, "notes": ["With so heavy an element, second variation can be a third off a self-consistent result.", "The anisotropy is for 0 K, and includes the dipolar energy. We haven't tested the orbital moments against measurements.", "The remaining notes are on the crystal's structure and ground state.", "r²SCAN can give a metal moments that are too large, or that the real one lacks, and can choose the wrong order."], "caution": "The crystal's structure or ground state is in some doubt; see the notes after the results.", "structure": {"cell": {"a": 5.227, "c": 8.356}, "sites": [["Hf", "4f", "1/3", "2/3", 0.0595], ["Mn", "2a", 0, 0, 0], ["Ga", "6h", 0.8302, 0.6604, 0.25]], "relaxed_in": "r²SCAN", "starting_structure": "a calculated one from the Alexandria database"}, "values": {"anisotropy_constant_MJ_per_m3": 1.12, "anisotropy_energy_meV_per_magnetic_atom": 0.69, "easy_axis": "[120]", "hard_axis": "a", "direction_is_clear_of_the_k_point_error": true, "orbital_moments_μB": {"spins along [120]": {"Hf": -0.016, "Mn": 0.011}, "spins along c": {"Hf": -0.017, "Mn": -0.012}}}, "ground_state": {"method": "r²SCAN", "program": "dft", "energy_above_hull_meV_per_atom": 20, "magnetic_order": "antiferromagnetic"}, "notes_on_the_results": {"notes": ["In the calculated order, spins are opposed in all of the Mn–Mn pairs at 4.18 Å and in 2/3 at 5.23 Å. The real crystal's pattern can be another.", "Spin–orbit coupling is added to the collinear state by second variation. In r²SCAN the spin moments within atomic spheres are Hf ±0.13, Mn ±3.37 μB.", "The easiest direction is [120]. Spins along c cost 0.69 meV per magnetic atom more, and along a, the hardest, 0.80. The barrier between the first two is K = 1.12 MJ/m³, to within about 0.11 from the k-points and how they are summed. The order has less symmetry than the crystal, and this is for the domain whose spins are reversed by the shortest step along [110] and kept by that along a.", "In meV per magnetic atom, the energy along c less that along [120] is made of +0.79 from spin–orbit coupling in second variation with smearing, −0.10 from removing the smearing and +0.01 from the dipolar fields between the atoms (without a sample's shape). Half the change in each element's spin–orbit energy is Hf +0.48, Mn +0.25, Ga +0.03. That splits what two elements cause together equally between them, and would add up to the first part if second order were exact.", "Orbital moments are means over a site's atoms, projected on orthogonalised (Löwdin) atomic orbitals, in second variation, and positive where parallel to the atom's spin.", "The dipolar part is summed over the spin density of the run without spin–orbit coupling. It leaves out each atom's field on itself, taking an atom to be all the points that lie nearest to it.", "In its projected form, r²SCAN sees the spin density only along the direction that is being tested, so a tilt of the spins away from that direction has no exchange field. Symmetry lets the spins cant when they lie along some of these directions. The projected form leaves out the energy of that canting, which can exceed the whole anisotropy, and reverse its sign.", "The finest k-mesh has 864 points. The directions' energies are summed on it by tetrahedra, which have no smearing but converge more slowly with the k-mesh. The density, the spin and orbital moments and the elements' shares have a Gaussian smearing of 0.1 eV. The PAW data and the cutoff, of 528 eV, are the defaults of the DFT code.", "The remaining notes are on the crystal's structure and ground state.", "A non-collinear magnetic order, of which none was calculated, is likely to be lower.", "In its magnetic order, a distortion shifts atoms by up to 0.02 Å, which is averaged out in the structure that is given."]}, "run_times": {"this_property": ["r²SCAN single point (24 atoms, 108 k-points, spin-polarised): 41 s on 16 vCPUs (Intel Xeon).", "NumPy and SciPy, dipolar sum over the spin density: 14 s on 16 vCPUs (Intel Xeon).", "r²SCAN single point with force-theorem magnetic anisotropy, continued from the converged state (24 atoms, 108 k-points, 864-point k-mesh for the non-self-consistent bands, spin-polarised): 14 min on 16 vCPUs (Intel Xeon).", "Together these used 3.9 vCPU-hours."]}}